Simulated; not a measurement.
{"formula": "MnP4O11", "space_group": "P2_1/c", "property": "magnetic ground state among collinear orders", "method": {"name": "r²SCAN+U (U = 1.7 eV on Mn)", "program": "dft", "known_error": "On oxides and halides with a U in our tests, it told rightly whether a magnet has a net moment or is an antiferromagnet in 158 of 184, missed measured ordered moments by 0.3 μB on average, and gave an order to 10 of 11 that really have none. Its competing phases and elements may have used any of our builds. Put on one zero, their energies agreed within 0.13 meV per atom in nine of ten, but about one magnetic run in fifty ended in another state."}, "notes": ["The moments are spins alone, and a site's is that within a sphere whose radius is about 0.4 of its atom's shortest bond.", "A crystal with this formula and space group has been made, but this one began from another, predicted structure, and needn't have the same arrangement of atoms.", "In our tests on oxides of divalent Mn or Ni, the gap in r²SCAN with a U was mostly too narrow, by up to 1.8 eV."], "caution": "Some of these results are doubtful; see the notes after them.", "values": {"magnetic_order": "antiferromagnetic", "kind_of_order_is_decided_in_this_method": false, "net_moment_μB_per_formula_unit": 0.0, "site_moments_μB": {"Mn": [4.24, -4.24]}, "list_of_orders": [{"order": "spins opposed in all of the Mn–Mn pairs at 5.14 Å, all at 5.98 Å and none at 6.38 Å", "energy_meV_per_magnetic_atom": -0.4}, {"order": "the ground state's order (spins opposed in all of the Mn–Mn pairs at 5.14 Å, all at 5.98 Å and all at 6.38 Å)", "energy_meV_per_magnetic_atom": -0.4}, {"order": "spins opposed in none of the Mn–Mn pairs at 5.14 Å, all at 5.98 Å and none at 6.38 Å", "energy_meV_per_magnetic_atom": -0.3}, {"order": "spins opposed in all of the Mn–Mn pairs at 5.14 Å, half at 5.98 Å and none at 6.38 Å", "energy_meV_per_magnetic_atom": -0.3}, {"order": "parallel spins", "energy_meV_per_magnetic_atom": 0}]}, "structure": {"cell": {"a": 9.654, "b": 8.295, "c": 13.457, "beta": 123.64}, "sites": [["Mn", "4e", 0.2455, 0.0178, 0.2837], ["P", "4e", 0.1478, 0.1009, 0.8301], ["P", "4e", 0.3227, 0.6124, 0.2582], ["P", "4e", 0.3343, 0.5045, 0.575], ["P", "4e", 0.3291, 0.63, 0.0466], ["O", "4e", 0.0021, 0.0648, 0.8346], ["O", "4e", 0.1622, 0.2455, 0.7739], ["O", "4e", 0.1815, 0.557, 0.2731], ["O", "4e", 0.2245, 0.5524, 0.9291], ["O", "4e", 0.2497, 0.0678, 0.1262], ["O", "4e", 0.2548, 0.573, 0.1248], ["O", "4e", 0.2801, 0.6798, 0.5281], ["O", "4e", 0.3144, 0.0903, 0.9667], ["O", "4e", 0.3727, 0.7192, 0.7928], ["O", "4e", 0.4685, 0.0142, 0.8351], ["O", "4e", 0.4886, 0.1167, 0.3794]], "relaxed_in": "r²SCAN+U (U = 1.7 eV on Mn)", "starting_structure": "a calculated one from the Alexandria database"}, "ground_state": {"method": "r²SCAN+U", "program": "dft", "energy_above_hull_meV_per_atom": 0}, "notes_on_the_results": {"notes": ["By their coarse meshes of k-points, the list's energies can be several meV off.", "The lowest orders that were compared lie within 1 meV per magnetic atom of each other, so in this method the crystal would order only below about 10 K, if at all, unless other pairs of spins couple more strongly.", "The magnetic order is undecided, since the lowest states are too close to rank with confidence. One of them has a net moment of 2.5 μB per formula unit, and the values are for another. Spins are opposed in all of the Mn–Mn pairs at 5.14 Å and in all at 5.98 Å. The spins form alternating (100) layers, 4.1 Å apart.", "This is the lowest state found from 13 collinear starts. The list's distances and energies, per Mn, are from rougher runs with fewer k-points, on the structure relaxed from parallel spins. With the full k-points, and relaxed only where that promised a gain, this state lies 0.4 meV per Mn below parallel spins. Relaxing this order promised next to no gain, so its structure is the one to which the parallel start relaxed. The gap depends on the order: in r²SCAN+U and on the same k-points, another state, with a net moment of 2.5 μB per formula unit, has a gap that is 0.05 eV narrower. The list leaves out further states, from −0.3 up."]}}